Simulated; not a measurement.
{"title": "Dissociative adsorption, on bare RuO₂(110): H₂S dissociates at a bond to H", "sort": "dissociative adsorption", "process": "Steps of this sort occur in chemical vapour and atomic layer deposition. These molecules and this surface are one of many combinations that were calculated for comparison, and need not be a working process.", "equation": "H₂S → SH* + H*", "notation": "A star marks what is bound to the surface.", "surface": "bare RuO₂(110)", "molecules": ["H₂S, hydrogen sulfide"], "series": [{"series": "on several surfaces: H₂S dissociates at a bond to H", "what_changes": "the surface", "here": "bare RuO₂(110)"}, {"series": "on bare RuO₂(110): HY dissociates at a bond to H", "what_changes": "the molecule HY", "here": "H₂S"}], "method": {"slab": "The slab was cut from the bulk crystal, with 3 trilayers. The lowest is held at the bulk's places. The cell has r²SCAN+rVV10's own lattice constants. For this record DFT relaxed all but the 36 held atoms of the slab's 108 (Ru₃₆O₇₂), in a periodic cell of 11.25 by 11.25 Å at 112° (1.18 nm²) that is 25 Å high.", "dft": "Plane-wave PAW DFT in our DFT code, with a cutoff of 540 eV (around which the plane waves fade out), a 3×3 mesh of k-points centred on Γ, Gaussian smearing of 0.2 eV and a dipole correction. Each gas is one molecule in a box, at the same cutoff. Structures were converged on r²SCAN+rVV10's own forces, to 0.03 eV/Å unless a doubt says otherwise, by our optimiser, in which a learned potential only chooses the next point. Each energy is then a single point with a search for lower electronic states, magnetic ones included. That search keeps the metal's magnetic order.", "search": "Paths were searched with the potential PET-MAD (PET-MAD-S 1.6, learned from r²SCAN without spin), with D3(BJ) added. From 4 choices of reacting atoms it relaxed 201 poses with the bonds half made, tried to climb from 19 of them to saddles, and drove the bonds from 20 other starts, and found 19 paths, repeats included. The choices were of these sorts: with the molecule's H brought to an O atom bonded to two Ru, and its S to a Ru atom bonded to five O; with the molecule's H brought to an O atom bonded to three Ru, and its S to a Ru atom bonded to five O; over one Ru atom; with the molecule's H brought to a Ru atom bonded to five O, and its S to a Ru atom bonded to five O. A second learned potential made 141 further searches for saddles and relaxed 200 poses of the adsorbed gas. 5 of the lowest paths were then tried in DFT. The record gives one that runs downhill from the gas if there is one, and otherwise the lowest, preferring those without side reactions. A lower path, or another reaction altogether, may exist. Any barrier between the gas and the path's start wasn't searched for in DFT.", "zero_point_terms": "They are harmonic, from the vibrations of 12 atoms at and around the reacting bonds, with all the others held. Each is for r²SCAN+rVV10's own states, and needn't suit a method whose value is between others."}, "known_errors": ["This sort of step missed our check against measurements. Against 10 barriers from the gas to the dissociation of H₂, CH₄ and NH₃ on elemental metals, derived from experiments, r²SCAN+rVV10 was off by 0.34 eV on average (55% of their mean size), and too low in 9. Of 24 differences over 0.3 eV between those cases, r²SCAN+rVV10 had the right sign in 24, and was off by 0.26 eV (35%) on average. Most of the references are for a rigid face, where ours relaxes. That of H₂ on Ru is on the way in from the gas, where ours is a later saddle. No precursor was checked.", "In 97 random steps of this kind, searched with one potential, a second search with twice the tries found a path more than 0.1 eV lower, or one with no barrier, in 16, where barriers averaged 0.9 eV. Three slower ones hadn't ended, and neither search can find a mechanism that wasn't among its routes.", "On our structures, mostly of non-metals, VASP's single points repeated 133 of r²SCAN+rVV10's barriers to 0.008 eV on average (1% of their mean size), and 159 reaction energies to 0.012 eV (1%). A finer k-mesh moved such values by under 0.01 eV on average (under 1%), and by 0.17 eV at most.", "Energies are electronic ones, extrapolated to no smearing, with no zero-point, thermal or entropy terms and no spin–orbit coupling. They hold for this slab and coverage, and the slab's size wasn't varied for this case."], "reacting_bonds": {"site_and_mechanism": "with the molecule's H brought to an O atom bonded to two Ru, and its S to a Ru atom bonded to five O", "bonds_to_break": ["H110–S109"], "pairs_that_the_search_drew_together": ["H110–O106", "S109–Ru82"]}, "outcome": "No barrier was found along this path. DFT followed it downhill to the reacted state. It starts 1.39 eV below the reactants apart, with the gas's nearest atom 1.8 Å from one of the surface's. That took a rough scan of the bonds' lengths out of a shallow minimum, which rose by no more than 0.01 eV.", "values": [{"quantity": "barrier from the path's start to its end", "definition": "No saddle was found, in r²SCAN+rVV10. The other methods didn't test that.", "eV": {"r²SCAN+rVV10": 0.0}}, {"quantity": "adsorption energy", "definition": "The energy of the path's start less that of the reactants apart. It's negative where the gas binds, before it reacts. Only places near the reacting sites were searched.", "eV": {"r²SCAN+rVV10": -1.39, "rev-vdW-DF2": -1.35, "RPBE": -0.62}, "zero_point_term_to_add_eV": {"r²SCAN+rVV10": 0.09}}, {"quantity": "reaction energy", "definition": "The energy of the path's end less that of the reactants apart. It's negative where the step releases energy. The product is the minimum in which this path ends, and may not be the lowest.", "eV": {"r²SCAN+rVV10": -2.0, "rev-vdW-DF2": -1.87, "RPBE": -1.15}, "zero_point_term_to_add_eV": {"r²SCAN+rVV10": 0.16}}], "notes": ["A separate search over sites and conformers found no product of this equation alone that lies more than 0.05 eV below this path's.", "In rev-vdW-DF2 the atoms' moments differ much from r²SCAN+rVV10's in the surface before the step, the path's start and the path's end.", "In RPBE the atoms' moments differ much from r²SCAN+rVV10's in the surface before the step, the path's start and the path's end."], "states": {"about": "All of these are r²SCAN+rVV10's, unless a key names another method. An atom's number is its place in the cell, and a bonded neighbour is any atom within about 1.3 times the sum of the covalent radii, which at a saddle can be a mere contact. Energies count from the surface before the step, with any arriving gas far away. Stiff vibrations are the harmonic ones above 1300 cm⁻¹, of the atoms around the reacting bonds alone. Atoms' moments are Hirshfeld's. Where a molecule has no bound empty level, its LUMO is a state of its box. A d band's centre is taken from 10 eV below the Fermi level to 5 eV above. The dipole is the whole cell's, and is positive where its positive end is on top.", "in_order": [{"state": "the surface before the step", "is": "a minimum", "bonded_neighbours_Å": {"Ru82": "O70 1.85, O94 1.97, O92 1.97, O99 1.97, O102 1.97", "O106": "Ru88 1.91, Ru86 1.91"}, "bader_charges_e": {"Ru82": 1.73, "O106": -0.82}, "moments_muB": {"cell": 10.12, "Ru82": -0.88, "O106": 0.41}, "work_function_eV": 5.67, "d_band_centres_from_the_fermi_level_eV": {"Ru82": -1.42}, "cell's_moment_by_method_muB": {"r²SCAN+rVV10": 10.1, "rev-vdW-DF2": 6.4, "RPBE": 7.6}, "dipole_e_Å": 0.07}, {"state": "the arriving gas", "is": "a molecule of H₂S", "lengths_Å": {"H110–S109": 1.34}, "stiff_vibrations_per_cm": [2703, 2716], "bonded_neighbours_Å": {"S109": "H111 1.34, H110 1.34", "H110": "S109 1.34"}, "bader_charges_e": {"S109": 0.05, "H110": -0.03}, "homo_lumo_gap_eV": {"r²SCAN+rVV10": 6.17}}, {"state": "the path's start", "is": "a minimum", "energy_eV": -1.39, "lengths_Å": {"H110–S109": 1.38, "H110–O106": 1.82, "S109–Ru82": 2.45}, "stiff_vibrations_per_cm": [2188, 2653], "bonded_neighbours_Å": {"Ru82": "O70 1.93, O99 1.98, O102 1.98, O94 1.99, O92 1.99, S109 2.45", "O106": "Ru88 1.93, Ru86 1.94", "S109": "H111 1.35, H110 1.38, Ru82 2.45", "H110": "S109 1.38"}, "bader_charges_e": {"Ru82": 1.67, "O106": -0.89, "S109": 0.0, "H110": 0.18, "sum over the atoms from the gas": 0.2}, "moments_muB": {"cell": 10.14, "Ru82": -0.79, "O106": 0.34, "S109": 0.0, "H110": 0.0}, "work_function_eV": 5.28, "dipole_e_Å": 0.33}, {"state": "the path's end", "is": "a minimum", "energy_eV": -2.0, "lengths_Å": {"H110–S109": 2.33, "H110–O106": 0.98, "S109–Ru82": 2.32}, "stiff_vibrations_per_cm": [2641, 3432], "bonded_neighbours_Å": {"Ru82": "O99 1.98, O102 1.99, O92 2.00, O94 2.00, O70 2.00, S109 2.32", "O106": "H110 0.98, Ru88 2.05, Ru86 2.05", "S109": "H111 1.35, Ru82 2.32", "H110": "O106 0.98"}, "bader_charges_e": {"Ru82": 1.68, "O106": -1.09, "S109": -0.25, "H110": 0.59, "sum over the atoms from the gas": 0.31}, "moments_muB": {"cell": 9.5, "Ru82": -0.89, "O106": 0.06, "S109": -0.12, "H110": 0.0}, "work_function_eV": 5.71, "dipole_e_Å": 0.05}]}, "structures": {"about": "Positions in Å of the reacting groups and the atoms that hold them, with the vacuum along +z. The slab is periodic in its plane, so two bonded atoms may be printed a cell apart. The minima and saddles are r²SCAN+rVV10's.", "the path's start": "O70 1.77 2.61 11.59; Ru82 1.77 2.62 13.51; Ru86 2.25 6.10 13.65; Ru88 4.84 4.35 13.65; O92 1.14 4.51 13.58; O94 3.76 2.73 13.57; O99 2.40 0.74 13.61; O102 -0.21 2.50 13.59; O106 3.53 5.20 14.79; S109 1.81 2.87 15.95; H110 2.67 3.95 15.78; H111 2.80 2.03 16.31", "the path's end": "O70 1.77 2.61 11.60; Ru82 1.78 2.62 13.60; Ru86 2.22 6.12 13.60; Ru88 4.86 4.33 13.60; O92 1.16 4.52 13.57; O94 3.77 2.75 13.56; O99 2.40 0.74 13.62; O102 -0.20 2.50 13.60; O106 3.55 5.23 14.88; S109 1.77 2.76 15.92; H110 3.13 4.61 15.52; H111 2.71 1.83 16.20"}, "notes_on_the_results": {"doubts": ["This slab's lowest state is magnetic in r²SCAN+rVV10, and more weakly so in RPBE, which wasn't checked against a measurement."]}, "run_times": ["search for the step's paths with the learned potential PET-MAD and D3(BJ) (111 atoms): 1,805 s on 16 vCPUs (AMD EPYC).", "first guesses at the step's saddles with the learned potential PET-MAD and D3(BJ) (111 atoms): 344 s on 16 vCPUs (AMD EPYC).", "searches for saddles and their ends with a learned potential, and not DFT, 3 runs (111 atoms): 13 to 80 s each on one shared H100.", "turning groups about their bonds, with no energies: 2 s on 4 vCPUs (AMD EPYC).", "relaxations with a learned potential, and not DFT, 2 runs (111 atoms): 22 to 35 s each on one shared H100.", "checks of the proposed structures with the learned potential PET-MAD and D3(BJ), 2 runs (111 atoms): 29 to 109 s each on 8 vCPUs (AMD EPYC).", "r²SCAN+rVV10 relaxation in our DFT code, with the learned potential PET-MAD choosing the steps, 6 runs (108 to 111 atoms): 450 to 805 s each on 32 vCPUs (AMD EPYC, Intel Xeon).", "r²SCAN+rVV10 single point in our DFT code, with a search for lower electronic states, 8 runs (108 to 111 atoms): 303 to 794 s each on 32 vCPUs (AMD EPYC, Intel Xeon).", "r²SCAN+rVV10 relaxation of a molecule in our DFT code, with the learned potential PET-MAD choosing the steps (3 atoms): 14 s on 8 vCPUs (AMD EPYC).", "r²SCAN+rVV10 single point of a molecule in our DFT code, with a search for lower electronic states (3 atoms): 20 s on 8 vCPUs (AMD EPYC).", "r²SCAN+rVV10 search for saddles and their ends in our DFT code, with the learned potential PET-MAD choosing the steps (111 atoms): 4,936 s on 32 vCPUs (AMD EPYC).", "search for the lowest product with the learned potential PET-MAD and D3(BJ) (111 atoms): 367 s on 16 vCPUs (AMD EPYC).", "rev-vdW-DF2 single point of a molecule in our DFT code, with a search for lower electronic states (3 atoms): 12 s on 8 vCPUs (AMD EPYC).", "RPBE single point of a molecule in our DFT code, with a search for lower electronic states (3 atoms): 6 s on 8 vCPUs (AMD EPYC).", "rev-vdW-DF2 single point in our DFT code, with a search for lower electronic states (108 atoms): 316 s on 32 vCPUs (Intel Xeon).", "RPBE single point in our DFT code, with a search for lower electronic states (108 atoms): 253 s on 32 vCPUs (Intel Xeon).", "rev-vdW-DF2 single points on 2 structures in our DFT code, with a search for lower electronic states (111 atoms): 976 s on 32 vCPUs (Intel Xeon).", "RPBE single points on 2 structures in our DFT code, with a search for lower electronic states (111 atoms): 511 s on 32 vCPUs (Intel Xeon).", "r²SCAN+rVV10 force constants by finite differences in our DFT code, 3 runs (108 to 111 atoms): 2,143 to 8,530 s each on 32 vCPUs (AMD EPYC, Intel Xeon).", "r²SCAN+rVV10 force constants by finite differences in our DFT code (3 atoms): 31 s on 8 vCPUs (AMD EPYC)."]}